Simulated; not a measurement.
{"formula": "Na2Be4(B2O5)(BO3)2", "space_group": "P1", "property": "relaxed structure and ground state", "method": {"name": "revPBE", "program": "dft", "in_general": "The crystal is relaxed with density functional theory in a plane-wave PAW code, using revPBE, a GGA functional, with spin. DFT starts from a learned potential's guess (PET-MAD or PET-OMat) where that lies near the starting structure, and from the starting structure too where the guess goes far. A few collinear magnetic orders are tried wherever a moment survives, and the relaxation keeps the starting symmetry unless such an order lowers it. All this is at 0 K, for perfectly ordered crystals, without zero-point energy, spin–orbit coupling, a Hubbard U or long-range dispersion forces."}, "structure": {"cell": {"a": 8.963, "b": 13.082, "c": 15.499, "alpha": 89.98, "beta": 89.97, "gamma": 69.9}, "sites": [["Na", "1a", 0, 0, 0], ["Na", "1a", -0.0036, 0.5101, 0.6578], ["Na", "1a", 0.0182, 0.446, 0.1966], ["Na", "1a", 0.024, 0.9567, 0.5296], ["Na", "1a", 0.1119, 0.5413, 0.8999], ["Na", "1a", 0.1159, 0.988, 0.7587], ["Na", "1a", 0.1185, 0.4745, 0.4308], ["Na", "1a", 0.1719, 0.921, 0.2906], ["Na", "1a", 0.4738, 0.0316, 0.7885], ["Na", "1a", 0.5164, 0.4937, 0.9345], ["Na", "1a", 0.5217, 0.9663, 0.2545], ["Na", "1a", 0.5221, 0.4272, 0.4025], ["Na", "1a", 0.6187, 0.0141, 0.0362], ["Na", "1a", 0.6222, 0.5086, 0.6916], ["Na", "1a", 0.6352, 0.9771, 0.5099], ["Na", "1a", 0.6539, 0.443, 0.155], ["Be", "1a", 0.0294, 0.7953, 0.8834], ["Be", "1a", 0.0305, 0.2719, 0.0558], ["Be", "1a", 0.0373, 0.2782, 0.5483], ["Be", "1a", 0.0514, 0.7539, 0.388], ["Be", "1a", 0.0952, 0.191, 0.8854], ["Be", "1a", 0.101, 0.6901, 0.0514], ["Be", "1a", 0.1031, 0.1614, 0.3915], ["Be", "1a", 0.1074, 0.6677, 0.5563], ["Be", "1a", 0.2881, 0.2991, 0.8018], ["Be", "1a", 0.298, 0.7837, 0.6329], ["Be", "1a", 0.3043, 0.2641, 0.3042], ["Be", "1a", 0.3093, 0.778, 0.1399], ["Be", "1a", 0.3271, 0.1866, 0.6396], ["Be", "1a", 0.3282, 0.7013, 0.804], ["Be", "1a", 0.3292, 0.1829, 0.1329], ["Be", "1a", 0.3477, 0.6631, 0.2989], ["Be", "1a", 0.5284, 0.2851, 0.0576], ["Be", "1a", 0.5341, 0.7912, 0.8914], ["Be", "1a", 0.5386, 0.2641, 0.5523], ["Be", "1a", 0.5428, 0.7633, 0.3855], ["Be", "1a", 0.5895, 0.1945, 0.8903], ["Be", "1a", 0.6028, 0.676, 0.0483], ["Be", "1a", 0.6058, 0.6826, 0.5556], ["Be", "1a", 0.6118, 0.1585, 0.384], ["Be", "1a", 0.7894, 0.2971, 0.8067], ["Be", "1a", 0.8025, 0.7724, 0.142], ["Be", "1a", 0.8027, 0.7897, 0.6346], ["Be", "1a", 0.8087, 0.265, 0.3024], ["Be", "1a", 0.8242, 0.6997, 0.8018], ["Be", "1a", 0.829, 0.1752, 0.1353], ["Be", "1a", 0.8306, 0.1929, 0.6426], ["Be", "1a", 0.8448, 0.6661, 0.3078], ["B", "1a", 0.0588, 0.2415, 0.7202], ["B", "1a", 0.0675, 0.7308, 0.72], ["B", "1a", 0.0723, 0.2064, 0.2214], ["B", "1a", 0.0757, 0.7175, 0.2199], ["B", "1a", 0.301, 0.2494, 0.9702], ["B", "1a", 0.3044, 0.4876, 0.0885], ["B", "1a", 0.308, 0.7498, 0.9713], ["B", "1a", 0.3107, 0.9887, 0.9308], ["B", "1a", 0.3114, 0.4688, 0.2583], ["B", "1a", 0.3177, 0.9778, 0.102], ["B", "1a", 0.3269, 0.9834, 0.6016], ["B", "1a", 0.323, 0.2157, 0.47], ["B", "1a", 0.3256, 0.7176, 0.4703], ["B", "1a", 0.3354, 0.9655, 0.4307], ["B", "1a", 0.3343, 0.4928, 0.7607], ["B", "1a", 0.3396, 0.4682, 0.5884], ["B", "1a", 0.5622, 0.7457, 0.72], ["B", "1a", 0.5626, 0.2348, 0.722], ["B", "1a", 0.5689, 0.2156, 0.2199], ["B", "1a", 0.5815, 0.7043, 0.2189], ["B", "1a", 0.798, -0.0046, 0.8482], ["B", "1a", 0.8056, 0.2422, 0.971], ["B", "1a", 0.8123, 0.7434, 0.971], ["B", "1a", 0.8119, 0.4789, 0.513], ["B", "1a", 0.8141, 0.2268, 0.4704], ["B", "1a", 0.8145, 0.9904, 0.6785], ["B", "1a", 0.8141, 0.4667, 0.3452], ["B", "1a", 0.8194, 0.7284, 0.47], ["B", "1a", 0.8289, 0.9734, 0.1785], ["B", "1a", 0.8343, 0.4928, 0.8423], ["B", "1a", 0.837, 0.4759, 0.0117], ["B", "1a", 0.8545, 0.9607, 0.3492], ["O", "1a", -0.0001, 0.7171, 0.1425], ["O", "1a", 0.0038, 0.1922, 0.2984], ["O", "1a", 0.0059, 0.7032, 0.297], ["O", "1a", 0.1891, 0.0324, 0.4039], ["O", "1a", 0.1971, 0.5387, 0.5587], ["O", "1a", 0.2056, 0.255, 0.7196], ["O", "1a", 0.2084, 0.5639, 0.0338], ["O", "1a", 0.2087, 0.7519, 0.7192], ["O", "1a", 0.206, 0.0637, 0.8774], ["O", "1a", 0.2137, 0.2286, 0.2202], ["O", "1a", 0.2191, 0.2631, 0.8931], ["O", "1a", 0.225, 0.2448, 0.0472], ["O", "1a", 0.2212, 0.7343, 0.222], ["O", "1a", 0.2265, 0.7598, 0.8934], ["O", "1a", 0.2271, 0.7596, 0.0486], ["O", "1a", 0.2374, 0.7339, 0.5463], ["O", "1a", 0.2377, 0.2328, 0.5463], ["O", "1a", 0.2495, 0.4815, 0.1736], ["O", "1a", 0.2406, 0.2236, 0.3929], ["O", "1a", 0.2511, 0.9142, 0.6296], ["O", "1a", 0.2599, 0.427, 0.7955], ["O", "1a", 0.2616, 0.9803, 0.0164], ["O", "1a", 0.2508, 0.7114, 0.3931], ["O", "1a", 0.2825, 0.3922, 0.3104], ["O", "1a", 0.2998, 0.9022, 0.158], ["O", "1a", 0.3542, 0.059, 0.654], ["O", "1a", 0.3684, 0.5706, 0.8092], ["O", "1a", 0.3869, 0.0523, 0.1269], ["O", "1a", 0.3858, 0.9733, 0.516], ["O", "1a", 0.3872, 0.4789, 0.6742], ["O", "1a", 0.3907, 0.5343, 0.2882], ["O", "1a", 0.4392, 0.8921, 0.3759], ["O", "1a", 0.4408, 0.3906, 0.5366], ["O", "1a", 0.4505, 0.4154, 0.0635], ["O", "1a", 0.4617, 0.2364, 0.9719], ["O", "1a", 0.4547, 0.9208, 0.9018], ["O", "1a", 0.4709, 0.7268, 0.9691], ["O", "1a", 0.4837, 0.7452, 0.797], ["O", "1a", 0.4869, 0.227, 0.7992], ["O", "1a", 0.4831, 0.7102, 0.4712], ["O", "1a", 0.4882, 0.2214, 0.143], ["O", "1a", 0.4869, 0.1933, 0.4707], ["O", "1a", 0.4943, 0.2179, 0.6454], ["O", "1a", 0.4958, 0.7244, 0.6439], ["O", "1a", 0.502, 0.195, 0.2955], ["O", "1a", 0.5051, 0.7007, 0.1418], ["O", "1a", 0.5066, 0.7009, 0.2966], ["O", "1a", 0.6906, 0.547, 0.0354], ["O", "1a", 0.693, 0.0662, 0.9038], ["O", "1a", 0.703, 0.2575, 0.7216], ["O", "1a", 0.7068, 0.7624, 0.7194], ["O", "1a", 0.7146, 0.2309, 0.2199], ["O", "1a", 0.7183, 0.2614, 0.8956], ["O", "1a", 0.7162, 0.0308, 0.3838], ["O", "1a", 0.7204, 0.5571, 0.5681], ["O", "1a", 0.7282, 0.245, 0.049], ["O", "1a", 0.7311, 0.7544, 0.5455], ["O", "1a", 0.7315, 0.2345, 0.3927], ["O", "1a", 0.7319, 0.7495, 0.8937], ["O", "1a", 0.7349, 0.2305, 0.5476], ["O", "1a", 0.7354, 0.7421, 0.0481], ["O", "1a", 0.7321, 0.7119, 0.22], ["O", "1a", 0.7482, -0.0033, 0.7618], ["O", "1a", 0.7404, 0.7324, 0.3927], ["O", "1a", 0.7506, 0.9033, 0.156], ["O", "1a", 0.7529, 0.4703, 0.4296], ["O", "1a", 0.7576, 0.4262, 0.8111], ["O", "1a", 0.7896, 0.3926, 0.289], ["O", "1a", 0.8028, 0.9121, 0.623], ["O", "1a", 0.8445, 0.0495, 0.1212], ["O", "1a", 0.8624, 0.5701, 0.7911], ["O", "1a", 0.8881, 0.0622, 0.6541], ["O", "1a", 0.8949, 0.4812, 0.9276], ["O", "1a", 0.8935, 0.5354, 0.321], ["O", "1a", 0.8934, 0.9694, 0.2616], ["O", "1a", 0.9271, 0.399, 0.0685], ["O", "1a", 0.9444, 0.9251, 0.874], ["O", "1a", 0.9595, 0.4087, 0.537], ["O", "1a", 0.97, 0.7389, 0.9694], ["O", "1a", 0.969, 0.2187, 0.9703], ["O", "1a", 0.9735, 0.2143, 0.4708], ["O", "1a", 0.967, 0.8842, 0.3975], ["O", "1a", 0.9823, 0.2389, 0.6431], ["O", "1a", 0.9866, 0.2297, 0.7971], ["O", "1a", 0.9843, 0.698, 0.4706], ["O", "1a", 0.9919, 0.7298, 0.7979], ["O", "1a", 0.9985, 0.7102, 0.6449], ["O", "1a", 0.9968, 0.2041, 0.1435]], "relaxed_in": "revPBE", "starting_structure": "a measured one from the Crystallography Open Database", "before_relaxation": {"space_group": "P1", "cell": {"a": 8.844, "b": 12.735, "c": 15.25, "alpha": 89.93, "beta": 89.99, "gamma": 69.72}, "sites": [["Na", "1a", 0, 0, 0], ["Na", "1a", 0.0025, 0.5098, 0.6592], ["Na", "1a", 0.0174, 0.4469, 0.1992], ["Na", "1a", 0.0224, 0.9625, 0.5289], ["Na", "1a", 0.1113, 0.5504, 0.8976], ["Na", "1a", 0.1203, 0.9934, 0.7582], ["Na", "1a", 0.124, 0.4772, 0.4324], ["Na", "1a", 0.1764, 0.9208, 0.2933], ["Na", "1a", 0.472, 0.0388, 0.7917], ["Na", "1a", 0.5167, 0.4963, 0.934], ["Na", "1a", 0.5195, 0.9737, 0.256], ["Na", "1a", 0.5231, 0.4264, 0.3996], ["Na", "1a", 0.6191, 0.0129, 0.0351], ["Na", "1a", 0.6266, 0.5157, 0.694], ["Na", "1a", 0.6404, 0.9753, 0.5073], ["Na", "1a", 0.6527, 0.4481, 0.1559], ["Be", "1a", 0.0294, 0.8028, 0.8827], ["Be", "1a", 0.0321, 0.2748, 0.0568], ["Be", "1a", 0.0405, 0.2827, 0.5473], ["Be", "1a", 0.0571, 0.751, 0.3886], ["Be", "1a", 0.0942, 0.1981, 0.8851], ["Be", "1a", 0.1, 0.6957, 0.051], ["Be", "1a", 0.1042, 0.1602, 0.3929], ["Be", "1a", 0.1083, 0.6684, 0.5578], ["Be", "1a", 0.2859, 0.3081, 0.802], ["Be", "1a", 0.2971, 0.7875, 0.6321], ["Be", "1a", 0.3056, 0.2641, 0.3047], ["Be", "1a", 0.3092, 0.7814, 0.1414], ["Be", "1a", 0.3294, 0.1906, 0.6412], ["Be", "1a", 0.3289, 0.7095, 0.8042], ["Be", "1a", 0.3299, 0.1873, 0.1324], ["Be", "1a", 0.3536, 0.662, 0.2982], ["Be", "1a", 0.5298, 0.2902, 0.0581], ["Be", "1a", 0.5354, 0.7984, 0.8928], ["Be", "1a", 0.5425, 0.2648, 0.5514], ["Be", "1a", 0.5459, 0.7662, 0.3854], ["Be", "1a", 0.5873, 0.201, 0.8906], ["Be", "1a", 0.6022, 0.6788, 0.0479], ["Be", "1a", 0.6065, 0.6871, 0.557], ["Be", "1a", 0.6148, 0.1574, 0.3841], ["Be", "1a", 0.7879, 0.3041, 0.8077], ["Be", "1a", 0.8017, 0.7743, 0.1429], ["Be", "1a", 0.8032, 0.7953, 0.6339], ["Be", "1a", 0.8116, 0.2641, 0.302], ["Be", "1a", 0.8241, 0.706, 0.8007], ["Be", "1a", 0.8313, 0.1758, 0.1346], ["Be", "1a", 0.8325, 0.1986, 0.643], ["Be", "1a", 0.8495, 0.6652, 0.3087], ["B", "1a", 0.0581, 0.2491, 0.7201], ["B", "1a", 0.0668, 0.736, 0.7201], ["B", "1a", 0.0751, 0.2052, 0.2217], ["B", "1a", 0.0776, 0.719, 0.2201], ["B", "1a", 0.2983, 0.2576, 0.9704], ["B", "1a", 0.3018, 0.4925, 0.0885], ["B", "1a", 0.3069, 0.7564, 0.9718], ["B", "1a", 0.3118, 0.9954, 0.9335], ["B", "1a", 0.3141, 0.4692, 0.2566], ["B", "1a", 0.3169, 0.982, 0.1032], ["B", "1a", 0.3259, 0.9886, 0.6025], ["B", "1a", 0.3265, 0.2142, 0.4708], ["B", "1a", 0.3291, 0.7163, 0.4704], ["B", "1a", 0.3363, 0.9676, 0.4331], ["B", "1a", 0.3386, 0.4991, 0.7599], ["B", "1a", 0.3451, 0.4696, 0.5889], ["B", "1a", 0.56, 0.7553, 0.7199], ["B", "1a", 0.5625, 0.241, 0.722], ["B", "1a", 0.5708, 0.2164, 0.22], ["B", "1a", 0.585, 0.7037, 0.2192], ["B", "1a", 0.7959, 0.003, 0.8471], ["B", "1a", 0.8056, 0.2468, 0.9714], ["B", "1a", 0.8122, 0.749, 0.9709], ["B", "1a", 0.8126, 0.482, 0.5125], ["B", "1a", 0.8151, 0.2298, 0.4704], ["B", "1a", 0.8161, 0.9964, 0.678], ["B", "1a", 0.8167, 0.4661, 0.3471], ["B", "1a", 0.8209, 0.7303, 0.4698], ["B", "1a", 0.83, 0.973, 0.179], ["B", "1a", 0.8353, 0.499, 0.8435], ["B", "1a", 0.8389, 0.4804, 0.0116], ["B", "1a", 0.8614, 0.9582, 0.3486], ["O", "1a", 0, 0.7215, 0.1423], ["O", "1a", 0.0072, 0.1879, 0.2985], ["O", "1a", 0.0105, 0.701, 0.2976], ["O", "1a", 0.1843, 0.0297, 0.4107], ["O", "1a", 0.1979, 0.5389, 0.5634], ["O", "1a", 0.2043, 0.2634, 0.7195], ["O", "1a", 0.2068, 0.5687, 0.0318], ["O", "1a", 0.2081, 0.7584, 0.719], ["O", "1a", 0.2094, 0.0693, 0.8768], ["O", "1a", 0.2144, 0.2308, 0.2205], ["O", "1a", 0.2153, 0.273, 0.893], ["O", "1a", 0.2244, 0.2505, 0.0481], ["O", "1a", 0.2242, 0.735, 0.2226], ["O", "1a", 0.2254, 0.768, 0.8933], ["O", "1a", 0.2256, 0.7662, 0.0497], ["O", "1a", 0.2391, 0.735, 0.5465], ["O", "1a", 0.2398, 0.2351, 0.5467], ["O", "1a", 0.2416, 0.4859, 0.1728], ["O", "1a", 0.2447, 0.2201, 0.3927], ["O", "1a", 0.2468, 0.9201, 0.6258], ["O", "1a", 0.2545, 0.4376, 0.7924], ["O", "1a", 0.2555, 0.9848, 0.0178], ["O", "1a", 0.2571, 0.7049, 0.3931], ["O", "1a", 0.285, 0.3937, 0.311], ["O", "1a", 0.2996, 0.9064, 0.1613], ["O", "1a", 0.3532, 0.0625, 0.658], ["O", "1a", 0.3751, 0.5769, 0.8082], ["O", "1a", 0.3909, 0.0552, 0.1254], ["O", "1a", 0.3922, 0.9803, 0.5174], ["O", "1a", 0.4007, 0.4792, 0.6742], ["O", "1a", 0.4037, 0.5311, 0.2819], ["O", "1a", 0.4402, 0.8964, 0.3763], ["O", "1a", 0.4438, 0.3934, 0.5339], ["O", "1a", 0.452, 0.4222, 0.0659], ["O", "1a", 0.46, 0.2443, 0.972], ["O", "1a", 0.4625, 0.9301, 0.9092], ["O", "1a", 0.4704, 0.7326, 0.9692], ["O", "1a", 0.4804, 0.7574, 0.7976], ["O", "1a", 0.4844, 0.235, 0.7996], ["O", "1a", 0.4855, 0.713, 0.4713], ["O", "1a", 0.4882, 0.2256, 0.1429], ["O", "1a", 0.4914, 0.1917, 0.4707], ["O", "1a", 0.4961, 0.2211, 0.645], ["O", "1a", 0.4957, 0.7302, 0.6441], ["O", "1a", 0.5042, 0.1928, 0.2956], ["O", "1a", 0.5056, 0.7025, 0.1416], ["O", "1a", 0.51, 0.7018, 0.2974], ["O", "1a", 0.6881, 0.5491, 0.0326], ["O", "1a", 0.69, 0.071, 0.9044], ["O", "1a", 0.7025, 0.2645, 0.7218], ["O", "1a", 0.7059, 0.7716, 0.7191], ["O", "1a", 0.7174, 0.2304, 0.22], ["O", "1a", 0.7169, 0.267, 0.8955], ["O", "1a", 0.72, 0.0286, 0.382], ["O", "1a", 0.722, 0.5607, 0.5693], ["O", "1a", 0.7288, 0.2491, 0.05], ["O", "1a", 0.7309, 0.7604, 0.5451], ["O", "1a", 0.7321, 0.2351, 0.3921], ["O", "1a", 0.7324, 0.755, 0.8931], ["O", "1a", 0.7364, 0.2334, 0.5482], ["O", "1a", 0.7355, 0.7455, 0.0484], ["O", "1a", 0.7384, 0.7074, 0.2192], ["O", "1a", 0.7413, 0.0055, 0.7604], ["O", "1a", 0.7425, 0.7351, 0.3914], ["O", "1a", 0.745, 0.9058, 0.1601], ["O", "1a", 0.7489, 0.4701, 0.4306], ["O", "1a", 0.753, 0.4337, 0.8154], ["O", "1a", 0.7941, 0.3926, 0.2882], ["O", "1a", 0.806, 0.9188, 0.6212], ["O", "1a", 0.8453, 0.0487, 0.1197], ["O", "1a", 0.8631, 0.5754, 0.7892], ["O", "1a", 0.8957, 0.0671, 0.6572], ["O", "1a", 0.9011, 0.4884, 0.9285], ["O", "1a", 0.9014, 0.5335, 0.3259], ["O", "1a", 0.903, 0.9671, 0.2608], ["O", "1a", 0.9279, 0.4038, 0.0701], ["O", "1a", 0.9465, 0.9344, 0.8699], ["O", "1a", 0.9655, 0.4145, 0.534], ["O", "1a", 0.9684, 0.7486, 0.9699], ["O", "1a", 0.9691, 0.2234, 0.9701], ["O", "1a", 0.9747, 0.2181, 0.4702], ["O", "1a", 0.9746, 0.883, 0.3982], ["O", "1a", 0.9812, 0.247, 0.6426], ["O", "1a", 0.9853, 0.236, 0.7972], ["O", "1a", 0.9874, 0.6957, 0.471], ["O", "1a", 0.9923, 0.7348, 0.799], ["O", "1a", 0.9978, 0.714, 0.645], ["O", "1a", 0.9995, 0.2037, 0.1427]]}}, "values": {"volume_Å3_per_atom": 10.16, "density_g_per_cm3": 2.34, "formation_energy_eV_per_atom": -2.382, "band_gap_eV": 5.1, "least_direct_gap_eV": 5.1, "magnetic_order": "none"}, "measured": ["The calculation began from the structure of COD 4121298 (Journal of the American Chemical Society, 2013, doi:10.1021/ja410543w)."], "notes_on_the_results": {"notes": ["Relaxed Na₂Be₄(B₂O₅)(BO₃)₂: space group P1, 168 atoms in the primitive cell, 10.16 Å³ per atom, 2.34 g/cm³", "Neighbours: Na1 has 7 O (3 at 2.28 to 2.31 and 4 at 2.82 to 3.19 Å) and 2 Be at 3.10 and 3.17 Å [2 more O at 3.38 to 3.47 Å]. Na2 has 6 O (5 at 2.38 to 2.72 and 1 at 3.09 Å) and 1 Be at 3.02 Å [2 more O at 3.36 to 3.39 Å]. Na3 has 6 O (3 at 2.30 to 2.33 and 3 at 2.78 to 2.84 Å) [1 more O at 3.34 Å]. Na4 has 6 O at 2.38 to 2.90 Å [2 more O at 3.33 to 3.37 Å]. Na5 has 7 O (3 at 2.29 to 2.37 and 4 at 2.68 to 2.83 Å) [2 more O at 3.35 to 3.43 Å]. Na6 and Na7 have 7 O at 2.35 to 3.17 Å [1 more O at 3.26 to 3.30 Å]. Na8 has 6 O at 2.32 to 2.65 Å [1 more O at 3.03 Å]. Na9 and Na12 have 6 O at 2.31 to 2.88 Å [more O from 3.26 Å]. Na10 has 7 O (3 at 2.37 to 2.47 and 4 at 2.79 to 3.02 Å) [1 more O at 3.34 Å]. Na11 has 6 O (3 at 2.35 to 2.46 and 3 at 2.84 to 3.00 Å) [2 more O at 3.26 to 3.35 Å]. Na13 has 7 O (4 at 2.33 to 2.59 and 3 at 2.94 to 3.05 Å) [2 more O at 3.35 to 3.39 Å]. Na14 has 7 O (3 at 2.27 to 2.29 and 4 at 2.76 to 3.15 Å) and 1 Be at 3.07 Å [1 more O at 3.34 Å]. Na15 has 5 O (3 at 2.26 to 2.28 and 2 at 2.75 to 2.79 Å) [1 more O at 3.16 Å]. Na16 has 8 O at 2.38 to 3.18 Å and 1 Be at 3.07 Å [2 more O at 3.50 to 3.56 Å]. Be1 to Be32 have 4 O at 1.60 to 1.72 Å [BeO₄ tetrahedron, angles 104 to 118°]. B1 to B32 have 3 O at 1.36 to 1.42 Å. O1 to O3, O6, O11, O12, O14, O17, O23, O38, O40, O43, O47, O51, O59 to O62, O64, O81, O83 and O88 have 1 B at 1.38 to 1.39 Å and 2 Be at 1.65 to 1.71 Å. O4, O7, O21, O25, O26, O31, O36, O54 and O67 have 1 B at 1.37 Å, 1 Be at 1.60 to 1.62 Å and 2 Na (1 at 2.27 to 2.32 and 1 at 2.79 to 3.09 Å). O5, O20, O28, O34, O48, O65, O72, O74, O78 and O82 have 1 B at 1.37 to 1.38 Å, 1 Be at 1.60 to 1.63 Å and 2 Na at 2.33 to 2.64 Å. O8, O10, O16, O19, O35, O37, O41, O45, O52, O53, O56, O80 and O84 to O86 have 1 B at 1.38 to 1.39 Å, 2 Be at 1.65 to 1.70 Å and 1 Na at 2.81 to 3.14 Å. O9, O32, O55, O69, O70, O76 and O77 have 1 B at 1.37 to 1.38 Å, 1 Be at 1.61 to 1.63 Å and 2 Na (1 at 2.28 to 2.36 and 1 at 2.59 to 2.72 Å). O13, O39, O42, O44, O57, O58, O79 and O87 have 1 B at 1.39 to 1.40 Å, 2 Be at 1.65 to 1.72 Å and 1 Na at 2.56 to 2.79 Å. O15, O46 and O50 have 1 B at 1.38 to 1.39 Å, 2 Be at 1.65 to 1.70 Å and 1 Na at 3.15 to 3.19 Å. O18, O22, O29, O30, O63, O66, O73 and O75 have 2 B at 1.41 to 1.42 Å (134 to 143° apart) and 1 Na at 2.26 to 2.40 Å. O24, O27, O49, O68 and O71 have 1 B at 1.37 to 1.38 Å, 1 Be at 1.62 to 1.63 Å and 3 Na (1 at 2.33 to 2.39 and 2 at 2.72 to 2.99 Å). O33 has 1 B at 1.36 Å, 1 Be at 1.60 Å and 1 Na at 2.31 Å. The shortest Be–Be distance is 2.79 Å, Na–B 2.79 Å, Na–Be 2.98 Å and Na–Na 3.34 Å.", "DFT ends in this structure both from the starting structure and from a learned potential's guess.", "Formation energy: −2.382 eV per atom, from bcc Na (space group Im-3m), hcp Be (space group P6_3/mmc), α-rhombohedral B (space group R-3m) and O₂ molecules.", "Magnetism: no moments survive from a start with parallel spins.", "Band gap (revPBE): 5.10 eV, direct, at Γ."]}, "run_times": {"this_calculation": ["The learned potential PET-MAD, first guess at the structure, which DFT may not use (168 atoms): 5.6 min on 4 vCPUs (AMD EPYC).", "revPBE single point, 3 runs (168 atoms): from 1.8 min (8 k-points, spin-polarised) to 4.2 min (32 k-points) on 16 vCPUs, summing to 8.1 min.", "revPBE relaxation, 2 runs (168 atoms): 74 s (6 k-points, 6 steps) and 1.8 min (8 k-points, 7 steps) on 16 vCPUs.", "revPBE single point with band energies, 2 runs (168 atoms, 8 k-points): 56 s (bands at 7 k-points) and 2.1 min (bands at 36 k-points) on 16 vCPUs (AMD EPYC).", "Together these used 4.1 vCPU-hours."]}}